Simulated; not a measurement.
{"formula": "HfCrCo", "space_group": "Imma", "property": "magnetic ground state among collinear orders", "method": {"name": "r²SCAN", "program": "dft", "known_error": "On metals of V to Ni other than oxides and halides in our tests, it told rightly whether a magnet has a net moment or is an antiferromagnet in 82 of 96, made strong magnets' net moments 14% too large on average, and gave moments to 13 of 22 that have no magnetic order. Its competing phases and elements may have used any of our builds. Put on one zero, their energies agreed within 0.13 meV per atom in nine of ten, but about one magnetic run in fifty ended in another state."}, "notes": ["The moments are spins alone, and a site's is that within a sphere whose radius is about 0.4 of its atom's shortest bond.", "The values with spin–orbit coupling rest on a further run, with no atom moved and the spins started along c. All the others leave it out.", "r²SCAN puts the magnetic metals Cr, Fe and Co too low in energy beside many of their compounds, so one that has been made can seem unstable, most of all where that element is among its competing phases.", "Plain r²SCAN's moments in the antiferromagnetic metals that we tested were about right where the measured ones are large, but 1 to 2 μB too high where those are about 2 μB or less. Plain r²SCAN also gives moments, small or large, to many metals that have no magnetic order."], "caution": "Some of these results are doubtful; see the notes after them.", "values": {"magnetic_order": "antiferromagnetic", "kind_of_order_is_decided_in_this_method": true, "net_moment_μB_per_formula_unit": 0.0, "site_moments_μB": {"Cr": [2.24, -2.24]}, "with_spin_orbit": {"sizes_of_spin_moments_μB": {"Cr": 2.24}}, "without_it_on_the_same_k_points": {"sizes_of_spin_moments_μB": {"Cr": 2.24}}, "list_of_orders": [{"order": "the ground state's order (spins opposed in all of the Cr–Cr pairs at 2.37 Å and all at 4.40 Å)", "energy_meV_per_magnetic_atom": -145}, {"order": "spins opposed in all of the Cr–Cr pairs at 2.37 Å, half of the Co–Cr pairs at 2.50 Å and none of the Cr–Cr pairs at 4.40 Å (0.7 μB on Co)", "energy_meV_per_magnetic_atom": -59}, {"order": "spins opposed in all of the Cr–Cr pairs at 2.37 Å and none at 4.40 Å", "energy_meV_per_magnetic_atom": -51}, {"order": "parallel spins (1.3 μB on Cr and 1.4 μB on Co)", "energy_meV_per_magnetic_atom": 0}]}, "structure": {"cell": {"a": 4.747, "b": 5.088, "c": 7.168}, "sites": [["Hf", "4e", 0, 0.25, 0.6226], ["Cr", "4c", 0.25, 0.25, 0.25], ["Co", "4a", 0, 0, 0]], "relaxed_in": "r²SCAN", "starting_structure": "a calculated one from the Alexandria database"}, "ground_state": {"method": "r²SCAN", "program": "dft", "energy_above_hull_meV_per_atom": 169}, "notes_on_the_results": {"notes": ["By their coarse meshes of k-points, the list's energies can be several meV off.", "Spins are opposed in all of the Cr–Cr pairs at 2.37 Å. The spins form alternating (101) layers, 2.0 Å apart.", "This is the lowest state found from 26 collinear starts. The list's distances and energies, per Cr, are from rougher runs with fewer k-points, on one structure close to the final one. With the two compared states relaxed and with the full k-points, this state lies 117 meV per Cr below parallel spins. The list leaves out further states, from +103 up."]}}